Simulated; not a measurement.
{"formula": "SnO2", "space_group": "Pa-3", "property": "point defect", "of": {"defect": "V on Sn's site"}, "method": {"name": "HSE06 supercell at one k-point, with the atoms held where r²SCAN left them after a search in PBEsol, and corrected for its size", "program": "VASP 6.6.1, with our DFT code for the band gap and the permittivities, and pydefect 0.10.1 for the correction", "known_error": "Twelve levels of V to Ni in five semiconductors, none an oxide or halide, lay 0.2 eV too near the valence band on average and up to 0.75."}, "notes": ["Where V has a partly filled d or f shell, its levels are less sure, since its structures and spins come from semilocal functionals, and a hybrid too can misplace such a shell.", "Only the nearest neighbours are listed, so longer bonds may be left out.", "The remaining notes are on the crystal's structure and ground state.", "The gap of an oxide of Zn, Cd, In or tetravalent Sn in r²SCAN is often half the real one."], "caution": "Some of these results are doubtful; see the notes after them.", "structure": {"cell": {"a": 5.101}, "sites": [["Sn", "4a", 0, 0, 0], ["O", "8c", 0.3397, 0.3397, 0.3397]], "relaxed_in": "r²SCAN", "starting_structure": "a calculated one from the Materials Project"}, "values": {"host_band_gap_eV": 2.57, "stable_charges": [1, 0], "further_charges_may_be_stable": true, "transition_levels": [{"charges": "+1/0", "above_valence_band_eV": 1.15, "below_conduction_band_eV": 1.42}]}, "ground_state": {"method": "r²SCAN", "program": "our DFT code", "energy_above_hull_meV_per_atom": 99, "magnetic_order": "none"}, "notes_on_the_results": {"notes": ["Charges from +1 to −1 were calculated, in a supercell of 96 atoms whose images lie 10.2 Å apart. There, at one mean-value k-point, away from Γ, VASP relaxed 13 defect structures with PBEsol, and then, with r²SCAN, the best at each charge that the defect held. A relaxation stops, often at its first step in the second functional, once it is predicted to gain under 4 meV more in the first or 8 meV in the second, and that gain is counted. One that runs out of steps may have up to 50 meV left. The size correction (after Kumagai and Oba) uses a static permittivity of 21.", "VASP then ran HSE06 on three of the defect's structures and on the perfect cell, with the atoms held. Those are the states that were stable in r²SCAN or might become so, with any other spin that lay lowest in PBEsol but that neither of the two could hold, and the hybrid hasn't tested any other charge. The valence-band top is the perfect cell's highest level, moved by r²SCAN's step from its k-point to the true top, and the gap of 2.6 eV is HSE06's by our DFT code. These values leave out spin–orbit coupling, which hardly changes the ground state's gap.", "As the Fermi level rises through the gap, the defect's charge goes from +1 to 0. (+1/0) lies 1.15 eV above the valence-band top and 1.42 eV below the conduction-band bottom. No negative state was found to be stable in the gap (but no starting structure put a second electron into the first one's distortion).", "Counting from the valence-band top, the study from r²SCAN's energies, in the same gap, has (+1/0) at 1.64 eV. That study's energy at a charge of 0 isn't plain r²SCAN's, whose self-interaction tends to spread a carrier. The trapped electron's energy is taken from its orbital, as calculated in the same structure without that carrier.", "At a charge of +1, it has 6 O at 1.92 Å, where Sn had 6 O at 2.08 Å. At a charge of 0, with one unpaired electron and 88% of the atoms' spin on one V, it has 6 O at 1.98 Å, where Sn had 6 O at 2.08 Å.", "With self-interaction taken out, the study in r²SCAN traps an electron 0.93 eV from the conduction-band bottom, at a charge of 0. Methods can differ by half an eV or more on such a carrier, even on one structure.", "HSE06 often makes so wide a gap too narrow, by a few tenths of an eV or, in the widest, by over 2 eV, so levels may lie further from one edge or both than is given, and one just inside the true gap may be missed.", "The remaining notes are on the crystal's structure and ground state.", "The crystal lies 99 meV per atom above another structure of this formula, one from the Materials Project in space group P4_2/mnm."]}, "run_times": {"this_property": ["Our DFT code, r²SCAN single point (12 atoms, 5×5×5 k-mesh): 7 s on 4 vCPUs (Intel Xeon).", "Our DFT code, HSE06 single point with band energies (12 atoms, 5×5×5 k-mesh, bands at 1 k-point): 22 s on 16 vCPUs (Intel Xeon).", "Our DFT code, r²SCAN single point with band energies (12 atoms, 128 k-points, bands at 4 k-points): 6 s on 4 vCPUs (Intel Xeon).", "Our DFT code, r²SCAN DFPT Γ-point phonons, permittivity and Born charges with their ground state (12 atoms, 108 k-points, further k-points of its own for the field's response): 27 s on 16 vCPUs (AMD EPYC).", "pydefect, finite-size charge corrections, 20 runs: 2 to 3 s each on 4 vCPUs, summing to 47 s.", "Its runs, timed or not, include those on the perfect crystal, and the semilocal search for the defect's structures."]}}